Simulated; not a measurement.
{"material": "Fm-3m KCl(110) on Pnma GeSe(001)", "family": "junctions of semiconductors and insulators", "design": {"substrate": "GeSe", "film": "KCl", "fit": 1}, "method": "One abrupt interface between two stoichiometric slabs in vacuum, at 0 K, with the film strained to the substrate. Indices are on the axes of each space group's standard setting. Each crystal was relaxed beforehand in r²SCAN+rVV10 in VASP. The learned potential PET-MAD ranked its faces and endings, and with D3 chose the arrangement, and but for magnetic metals and some other magnets set the film's thinning and inner displacements and each slab's far face, which DFT holds as they are. r²SCAN+rVV10 in our DFT code (PAW, 480 eV, dipole correction) relaxed up to 6 Å on each side of the interface, and the same atoms of each slab alone, for up to three pairs of endings. The values are those of the pair with the highest work of separation less the cost of its two cuts, which is the potential's less what the bare slabs gain in DFT. Band edges are those of the unstrained bulk crystals in HSE06, plus any spin–orbit shift from r²SCAN in VASP, lined up by the atoms' potentials in each slab's middle, and followed to the interface along any field there.", "check_against_measurements": {"summary": "The valence offsets were compared with published measurements on 103 pairs, whatever face was measured, and the conduction offsets on 40, many of them derived from measured gaps. They were 0.91 and 0.93 eV off (root mean square). Half of the valence offsets were within 0.38 eV, but 19 missed by over 1 eV, and the worst by 3.9 eV. Sorted afterwards, those with a face that is said to be made neutral by a partly filled plane, or with a warning of a field, did no better than predicting no change, and those with a gap of over 6 eV were about 1.2 eV off. The work and the dipole are unchecked. About a fifth of the library was added after this comparison: most of its magnets, ordered alloys and semimetals, every crystal of over 24 atoms, and those with Pr, Nd or a noble gas.", "properties": {"valence offset": {"bar": "missed, with a mean error in a change of 0.92 eV, against a bar of 0.35 and 1.76 for predicting no change", "least_change_taken_as_resolved": "0.95 eV"}, "conduction offset": {"bar": "missed, with a mean error in a change of 0.70 eV, against a bar of 0.35 and 1.42 for predicting no change", "least_change_taken_as_resolved": "0.95 eV"}}}, "known_limit": "Our DFT code often warns that a k-mesh, which is shifted off Γ, lacks the crystal's symmetry. For 107 bulk crystals with that warning, the HSE06 gaps were within 0.1 eV of VASP's. Its effect on the slabs is untested.", "warnings": ["Nothing tests how far the two crystals would react in time, or whether this interface could be grown. Other faces, endings or oxygen contents can give very different values."], "caution": "Some of these results are doubtful; see the notes after them.", "substrate": {"formula": "GeSe", "space_group": "Pnma", "lattice_lengths_A": [10.904, 3.785, 4.571], "face": "(001)", "cells_in_the_ending": 1, "outer_planes_before_relaxing": "Ge, Se₂ at 1.8 Å, Ge at 2.3 Å", "on_the_relaxed_bare_face": "each element's outermost atom lies at a depth of 0.0 Å for Ge and 1.3 Å for Se", "hse06_gap_eV": 1.33, "r2scan_rvv10_gap_without_spin_orbit_coupling_eV": 1.04, "spin_orbit_coupling_included": true, "bare_ionisation_energy_eV": 4.86, "bare_electron_affinity_eV": 3.53}, "film": {"formula": "KCl", "space_group": "Fm-3m", "lattice_lengths_A": [6.24, 6.24, 6.24], "face": "(110)", "cells_in_the_ending": 1, "outer_planes_before_relaxing": "KCl, KCl at 2.2 Å", "on_the_relaxed_bare_face": "each element's outermost atom lies at a depth of 0.0 Å for Cl and 0.1 Å for K", "note": "The lattice lengths are the unstrained crystal's, and the bare levels the strained film's.", "hse06_gap_eV": 6.59, "r2scan_rvv10_gap_without_spin_orbit_coupling_eV": 5.81, "spin_orbit_coupling_included": false, "bare_ionisation_energy_eV": 7.18, "bare_electron_affinity_eV": 0.59}, "fit": "3 cells of KCl(110) on 2 of GeSe(001), with [1-1-2] along [010], in 82.6 Å² and 134 atoms; the film is strained by +0.9% and −0.9% in the plane and +0.0% along its normal", "values": {"valence_offset_eV": -3.06, "conduction_offset_eV": 2.2, "work_of_separation_J_per_m2": 0.18, "shortest_distance_across_A": 2.85, "interface_dipole_eV": -0.74, "alignment": "straddling (type I), with the lower conduction edge in GeSe and the higher valence edge in GeSe"}, "standard_errors": {}, "definitions": {"valence_offset_eV": "The film's valence edge less the substrate's.", "conduction_offset_eV": "The film's conduction edge less the substrate's.", "work_of_separation_J_per_m2": "The energy to part the interface into two relaxed slabs, with the film still strained.", "shortest_distance_across_A": "The shortest distance between an atom of the substrate and one of the film.", "interface_dipole_eV": "How far joining raises the film's levels against the substrate's, from where a common vacuum level puts them."}, "search": ["the learned potential PET-MAD, with D3's dispersion, relaxed 32 placings, and has a work of separation of 0.22 J/m² for this one", "GeSe ends, before relaxing and in one cell of its face, in Ge, Se₂ at 1.8 Å, Ge at 2.3 Å", "KCl ends, before relaxing and in one cell of its face, in KCl, KCl at 2.2 Å"], "other_endings": [], "bonding": "shortest distance across 2.85 Å (Cl–Ge, the film's atom first); contacts within 1.17 times their covalent radii and 0.7 Å of both atoms' shortest: K–Ge 3.6 per nm² at 3.17–3.57 Å, K–Se 1.2 per nm² at 3.44 Å", "structure": {"cell_A": [[7.571, 0.0, 0.0], [0.0, 10.904, 0.0], [0.0, 0.0, 56.0]], "symbols": "Ge Se Se Ge Ge Se Se Ge Ge Se Se Ge Ge Se Se Ge Ge Se Se Ge Ge Se Se Ge Ge Se Se Ge Ge Se Se Ge Ge Se Se Ge Ge Se Se Ge Ge Se Se Ge Ge Se Se Ge Ge Se Se Ge Ge Se Se Ge Ge Se Se Ge Ge Se Se Ge Ge Se Se Ge Ge Se Se Ge Ge Se Se Ge Ge Se Se Ge K Cl K Cl K Cl K Cl K Cl K Cl K Cl K Cl K Cl K Cl K Cl K Cl K Cl K Cl K Cl K Cl K Cl K Cl K Cl K Cl K Cl K Cl K Cl K Cl K Cl K Cl K Cl", "substrate_atoms": 80, "positions_from_the_learned_potential_A": [[2.84, 0.51, 6.57], [0.95, 1.53, 7.93], [2.84, 9.2, 7.85], [0.94, 4.1, 8.39], [0.94, 9.58, 9.53], [2.84, 3.81, 10.06], [0.95, 7.09, 10.14], [2.84, 1.29, 10.72], [2.84, 6.82, 11.84], [0.95, 1.61, 12.4], [2.84, 9.29, 12.5], [0.95, 4.11, 12.98], [0.95, 9.56, 14.21], [2.84, 3.84, 14.69], [0.95, 7.06, 14.79], [2.84, 1.34, 15.27], [2.84, 6.8, 16.49], [0.95, 1.61, 16.97], [2.84, 9.29, 17.08], [0.95, 4.11, 17.56], [0.95, 9.56, 18.78], [2.84, 3.84, 19.26], [0.95, 7.06, 19.36], [2.84, 1.34, 19.84], [2.84, 6.8, 21.06], [0.95, 1.61, 21.54], [2.84, 9.29, 21.65], [0.95, 4.11, 22.13], [0.95, 9.56, 23.35], [2.84, 3.84, 23.83], [0.94, 7.07, 23.95], [2.85, 1.35, 24.48], [2.85, 6.74, 25.59], [0.96, 1.58, 26.19], [2.83, 9.26, 26.28], [0.97, 4.06, 26.77], [0.91, 9.48, 27.97], [2.88, 3.66, 28.46], [0.92, 6.96, 28.2], [2.84, 5.84, 29.67], [6.62, 0.51, 6.57], [4.73, 1.53, 7.93], [6.62, 9.2, 7.85], [4.73, 4.1, 8.39], [4.73, 9.58, 9.53], [6.62, 3.81, 10.06], [4.73, 7.09, 10.14], [6.62, 1.29, 10.72], [6.63, 6.82, 11.84], [4.73, 1.61, 12.4], [6.62, 9.29, 12.5], [4.73, 4.11, 12.98], [4.73, 9.56, 14.21], [6.62, 3.84, 14.69], [4.73, 7.06, 14.79], [6.62, 1.34, 15.27], [6.62, 6.8, 16.49], [4.73, 1.61, 16.97], [6.62, 9.29, 17.08], [4.73, 4.11, 17.56], [4.73, 9.56, 18.78], [6.62, 3.84, 19.26], [4.73, 7.06, 19.36], [6.62, 1.34, 19.84], [6.62, 6.8, 21.06], [4.73, 1.61, 21.54], [6.62, 9.29, 21.65], [4.73, 4.11, 22.13], [4.73, 9.56, 23.35], [6.62, 3.84, 23.83], [4.72, 7.07, 23.89], [6.64, 1.36, 24.47], [6.61, 6.76, 25.62], [4.75, 1.61, 26.19], [6.57, 9.29, 26.28], [4.75, 4.1, 26.77], [4.7, 9.51, 27.94], [6.64, 3.75, 28.47], [4.74, 6.94, 28.43], [6.69, 6.04, 29.7], [4.21, 10.59, 49.38], [6.74, 8.78, 49.43], [0.43, 10.59, 47.3], [5.47, 1.5, 47.29], [4.21, 10.59, 45.06], [6.73, 8.78, 45.06], [0.42, 10.59, 42.86], [5.47, 1.51, 42.86], [4.21, 10.59, 40.65], [6.73, 8.78, 40.65], [0.42, 10.59, 38.44], [5.47, 1.51, 38.44], [4.21, 10.61, 36.24], [6.74, 8.77, 36.22], [0.4, 10.62, 34.0], [5.46, 1.49, 34.0], [4.17, 10.7, 31.73], [6.58, 8.88, 31.81], [6.73, 3.32, 49.38], [1.69, 1.51, 49.43], [2.95, 3.32, 47.3], [0.42, 5.14, 47.29], [6.73, 3.32, 45.06], [1.68, 1.51, 45.06], [2.94, 3.32, 42.86], [0.42, 5.14, 42.86], [6.73, 3.32, 40.65], [1.68, 1.51, 40.65], [2.94, 3.32, 38.44], [0.42, 5.14, 38.44], [6.71, 3.31, 36.24], [1.67, 1.5, 36.26], [2.94, 3.28, 34.03], [0.41, 5.12, 34.07], [6.86, 3.2, 31.87], [1.72, 1.47, 31.9], [1.68, 6.95, 49.38], [4.21, 5.14, 49.43], [5.47, 6.96, 47.3], [2.95, 8.77, 47.29], [1.68, 6.96, 45.06], [4.21, 5.14, 45.06], [5.47, 6.96, 42.86], [2.94, 8.78, 42.86], [1.68, 6.96, 40.65], [4.21, 5.14, 40.65], [5.47, 6.96, 38.44], [2.94, 8.78, 38.44], [1.69, 6.96, 36.26], [4.2, 5.15, 36.24], [5.44, 6.98, 34.0], [2.96, 8.84, 34.03], [1.4, 7.17, 32.15], [4.4, 4.97, 31.96]], "relaxed_positions_A": [[2.84, 0.51, 6.57], [0.95, 1.53, 7.93], [2.84, 9.2, 7.85], [0.94, 4.1, 8.39], [0.94, 9.58, 9.53], [2.84, 3.81, 10.06], [0.95, 7.09, 10.14], [2.84, 1.29, 10.72], [2.84, 6.82, 11.84], [0.95, 1.61, 12.4], [2.84, 9.29, 12.5], [0.95, 4.11, 12.98], [0.95, 9.56, 14.21], [2.84, 3.84, 14.69], [0.95, 7.06, 14.79], [2.84, 1.34, 15.27], [2.84, 6.8, 16.49], [0.95, 1.61, 16.97], [2.84, 9.29, 17.08], [0.95, 4.11, 17.56], [0.95, 9.56, 18.78], [2.84, 3.84, 19.26], [0.95, 7.06, 19.36], [2.84, 1.34, 19.84], [2.84, 6.8, 21.06], [0.95, 1.61, 21.54], [2.84, 9.29, 21.65], [0.95, 4.11, 22.13], [0.95, 9.56, 23.35], [2.84, 3.84, 23.83], [0.93, 7.07, 23.95], [2.84, 1.35, 24.49], [2.84, 6.74, 25.61], [0.95, 1.6, 26.2], [2.84, 9.28, 26.25], [0.97, 4.08, 26.77], [0.92, 9.49, 27.95], [2.89, 3.65, 28.46], [0.92, 6.95, 28.15], [2.82, 5.83, 29.67], [6.62, 0.51, 6.57], [4.73, 1.53, 7.93], [6.62, 9.2, 7.85], [4.73, 4.1, 8.39], [4.73, 9.58, 9.53], [6.62, 3.81, 10.06], [4.73, 7.09, 10.14], [6.62, 1.29, 10.72], [6.63, 6.82, 11.84], [4.73, 1.61, 12.4], [6.62, 9.29, 12.5], [4.73, 4.11, 12.98], [4.73, 9.56, 14.21], [6.62, 3.84, 14.69], [4.73, 7.06, 14.79], [6.62, 1.34, 15.27], [6.62, 6.8, 16.49], [4.73, 1.61, 16.97], [6.62, 9.29, 17.08], [4.73, 4.11, 17.56], [4.73, 9.56, 18.78], [6.62, 3.84, 19.26], [4.73, 7.06, 19.36], [6.62, 1.34, 19.84], [6.62, 6.8, 21.06], [4.73, 1.61, 21.54], [6.62, 9.29, 21.65], [4.73, 4.11, 22.13], [4.73, 9.56, 23.35], [6.62, 3.84, 23.83], [4.73, 7.07, 23.91], [6.63, 1.35, 24.48], [6.61, 6.75, 25.64], [4.74, 1.62, 26.19], [6.57, 9.3, 26.26], [4.75, 4.11, 26.75], [4.7, 9.51, 27.95], [6.64, 3.75, 28.48], [4.73, 6.92, 28.41], [6.7, 6.04, 29.7], [4.21, 10.59, 49.37], [6.74, 8.78, 49.42], [0.43, 10.6, 47.3], [5.47, 1.51, 47.29], [4.21, 10.6, 45.06], [6.73, 8.78, 45.06], [0.42, 10.6, 42.85], [5.47, 1.51, 42.85], [4.21, 10.6, 40.64], [6.73, 8.78, 40.64], [0.42, 10.6, 38.44], [5.47, 1.51, 38.44], [4.22, 10.61, 36.24], [6.74, 8.77, 36.21], [0.39, 10.62, 34.0], [5.46, 1.49, 34.0], [4.18, 10.69, 31.74], [6.57, 8.86, 31.79], [6.73, 3.32, 49.37], [1.69, 1.51, 49.42], [2.95, 3.33, 47.3], [0.42, 5.14, 47.29], [6.73, 3.33, 45.06], [1.68, 1.51, 45.06], [2.95, 3.33, 42.85], [0.42, 5.14, 42.85], [6.73, 3.33, 40.64], [1.68, 1.51, 40.64], [2.95, 3.33, 38.44], [0.42, 5.14, 38.44], [6.71, 3.32, 36.24], [1.67, 1.51, 36.25], [2.95, 3.29, 34.02], [0.41, 5.12, 34.07], [6.87, 3.2, 31.86], [1.72, 1.47, 31.91], [1.68, 6.96, 49.37], [4.22, 5.14, 49.42], [5.47, 6.96, 47.3], [2.95, 8.78, 47.29], [1.68, 6.96, 45.06], [4.21, 5.14, 45.06], [5.47, 6.96, 42.85], [2.95, 8.78, 42.85], [1.68, 6.96, 40.64], [4.21, 5.14, 40.64], [5.47, 6.96, 38.44], [2.95, 8.78, 38.44], [1.69, 6.96, 36.27], [4.2, 5.15, 36.23], [5.44, 6.98, 33.99], [2.97, 8.85, 34.04], [1.41, 7.19, 32.17], [4.4, 4.99, 31.9]], "largest_force_eV_per_A": 0.045}, "notes_on_the_results": {"warnings": ["The calculated cell of GeSe differs in shape from its measured one by over 5%, so the fit and the strains may not be the real crystal's."]}, "run_times": ["structure search with the learned potential PET-MAD and D3 (134 atoms): 236 s on 16 vCPUs (AMD EPYC).", "r²SCAN+rVV10 potentials and edges of a bulk crystal in our DFT code, 2 runs (2 to 8 atoms): 7 to 8 s each on 16 vCPUs (AMD EPYC).", "HSE06 band edges of a bulk crystal in our DFT code, 2 runs (2 to 8 atoms): 7 to 10 s each on 16 vCPUs (AMD EPYC).", "r²SCAN+rVV10 relaxation of a slab in our DFT code, 3 runs (54 to 134 atoms): 67 to 282 s each on 16 vCPUs (AMD EPYC, Intel Xeon).", "r²SCAN+rVV10 single point of a slab in our DFT code, 3 runs (54 to 134 atoms): 26 to 144 s each on 16 vCPUs (AMD EPYC)."]}